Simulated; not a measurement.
{"formula": "SrCdTi2O6", "space_group": "C2/c", "property": "Bader charges", "method": {"name": "r²SCAN, with Bader's analysis of the density", "program": "our DFT code", "known_error": "In our tests on over 100 crystals, our DFT code's and VASP's mean charges of an element differed by 0.01 e in the median, and by about 0.3 e at most, in perchlorates, where our DFT code's match a calculation with all the electrons."}, "notes": ["Sites are numbered by element in the order of the structure's list, and are given only where an element's atoms differ by 0.05 e or more.", "A Bader charge is not an oxidation state: in a salt it's usually smaller, and in an alloy it also counts how the atoms share the space.", "Our own script averages the atoms' charges, and gives any maximum of the density on a bond between two like atoms of a non-metal or metalloid to those atoms.", "The remaining notes are on the crystal's structure and ground state.", "In a wide-gap oxide of Ti, V, Nb, Ta, Mo or W, the gap in r²SCAN is typically 0 to 15% below the measured edge of absorption, by our tests."], "values": {"mean_charges_e": {"Sr": 1.66, "Cd": 1.31, "Ti": 2.27, "O": -1.25}, "charges_of_unlike_sites_e": {"O1": -1.21, "O2": -1.28, "O3": -1.26}, "mean_basin_volumes_Å3": {"Sr": 17.4, "Cd": 18.3, "Ti": 7.9, "O": 16.8}}, "structure": {"cell": {"a": 9.336, "b": 11.124, "c": 6.507, "beta": 115.62}, "sites": [["Sr", "4e", 0, 0.1045, 0.25], ["Cd", "4e", 0, 0.7842, 0.25], ["Ti", "8f", 0.1467, 0.426, 0.1862], ["O", "8f", 0.1073, 0.2729, 0.096], ["O", "8f", 0.1151, 0.4618, 0.4522], ["O", "8f", 0.139, 0.0717, 0.6745]], "relaxed_in": "r²SCAN", "starting_structure": "a calculated one from the Alexandria database"}, "ground_state": {"method": "r²SCAN", "program": "our DFT code", "energy_above_hull_meV_per_atom": 89, "magnetic_order": "none"}, "run_times": {"this_property": ["Our DFT code, r²SCAN single point with Bader charges (20 atoms, 150 k-points): 17 s on 16 vCPUs (Intel Xeon)."]}}